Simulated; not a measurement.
{"formula": "TiRhAl", "space_group": "P-62m", "property": "orbital make-up of the electronic states", "method": {"name": "r²SCAN, with Löwdin's projections of the states", "program": "our DFT code", "known_error": "In our tests on 61 crystals, our DFT code and VASP agreed within 0.05 eV on a centre and 1 point on a share nine times in ten, but another choice of orbitals often changes a share by 10 to 60% of itself, and typically moves a centre by 0.1 eV, or by 0.3 for an early metal's d and 0.7 for a metal's p."}, "notes": ["Our DFT code projects the states on free atoms' orbitals, made orthogonal by Löwdin's method, and our own script averages over energy, so counts and shares are approximate.", "A shell's centre is the mean energy of the middle 80% of its filled states, over all its element's atoms, and its marks are the means around their 10% and 90% points. Its count includes its share of the bonds, so a formally empty shell has one too.", "Energies are from the Fermi level, and states are counted down to −12 eV, or −17 for Ti 3d and Al 3p. A shell may have gaps between its marks, so its centre is a mean and needn't be a level. Weight in a distant band can pull a mark far out, and the centre too.", "Densities of states are of both spins, and are converged to about 5%, except beside narrow peaks and in dips. Those at the Fermi level are averaged over about 0.1 eV, so beside a steep edge they take in its tail.", "The rest of the states lies in shells that aren't named, such as most elements' outer s, or in no orbital, as between the atoms. Most metals' empty p shells aren't projected on, so their neighbours' counts and shares take in part of that weight."], "structure": {"cell": {"a": 7.248, "c": 2.96}, "sites": [["Ti", "3f", 0.3841, 0, 0], ["Rh", "1a", 0, 0, 0], ["Rh", "2d", "1/3", "2/3", 0.5], ["Al", "3g", 0.7165, 0, 0.5]], "relaxed_in": "r²SCAN", "starting_structure": "a calculated one from the Open Quantum Materials Database"}, "values": {"filled_shells": {"Ti 3d": {"electrons_per_atom": 2.8, "centre_eV": -2.05, "lower_mark_eV": -4.7, "upper_mark_eV": -0.4}, "Rh 4d": {"electrons_per_atom": 8.3, "centre_eV": -3.27, "lower_mark_eV": -4.8, "upper_mark_eV": -1.8}, "Al 3p": {"electrons_per_atom": 2.4, "centre_eV": -3.19, "lower_mark_eV": -6.3, "upper_mark_eV": -0.6}}, "states_at_the_fermi_level_per_eV_per_atom": 0.32, "mean_states_per_eV_per_atom_in_ranges_from_the_fermi_level": {"−1.5 to 0 eV": 0.61, "−0.3 to 0 eV": 0.37, "0 to 0.3 eV": 0.65, "0 to 1.5 eV": 0.93}, "shares_at_the_fermi_level_percent": {"Ti 3d": 61, "Rh 4d": 17, "Al 3p": 16, "the rest": 7}, "states_at_the_fermi_level_per_eV_per_atom_of_its_element": {"Ti 3d": 0.58, "Rh 4d": 0.16, "Al 3p": 0.15}}, "ground_state": {"method": "r²SCAN", "program": "our DFT code", "energy_above_hull_meV_per_atom": 57, "magnetic_order": "none"}, "notes_on_the_results": {"notes": ["Within 1.5 eV of the Fermi level the density of states, per eV and atom and averaged over about 0.1 eV, is highest (1.80) at +1.35 eV. Within 1.5 eV of the Fermi level it is lowest (0.30) at −0.05 eV."]}, "run_times": {"this_property": ["Our DFT code, r²SCAN single point with density of states (9 atoms, 432 k-points, 2,662-point k-mesh for the density of states): 17 s on 16 vCPUs (AMD EPYC)."]}}